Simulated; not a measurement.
{"formula": "Rb2CO3", "space_group": "P2_1/c", "property": "lattice thermal conductivity", "of": {"temperature_K": 600}, "method": {"name": "the phonons' Boltzmann equation with three-phonon, four-phonon and isotope scattering, and wave-like tunnelling between branches, on forces from r²SCAN", "program": "The DFT code, phono3py 4.13 and FourPhonon 1.3, with our own scripts for the force constants", "known_error": "In our tests near 300 K, some in PBEsol, crystals that were too anharmonic for this method or had imaginary modes came out at 0.3 to 4 times the measured value."}, "notes": ["An element's sites are numbered in the order in which the structure lists them.", "Wavevectors q are in the reciprocal axes of the conventional cell.", "The remaining notes are on the crystal's structure and ground state.", "The gap in r²SCAN is typically 20 to 30% too narrow, by our tests."], "caution": "Some of these results are doubtful; see the notes after them.", "values": {"conductivity_W_per_m_K": null}, "structure": {"cell": {"a": 5.866, "b": 10.044, "c": 7.399, "beta": 98.32}, "sites": [["Rb", "4e", 0.2371, 0.2258, 0.474], ["Rb", "4e", 0.2596, 0.5824, 0.3102], ["C", "4e", 0.2521, 0.5823, 0.7401], ["O", "4e", 0.089, 0.6332, 0.8177], ["O", "4e", 0.2379, 0.0397, 0.1826], ["O", "4e", 0.4301, 0.6528, 0.7164]], "relaxed_in": "r²SCAN", "starting_structure": "a measured one from the Crystallography Open Database"}, "ground_state": {"method": "r²SCAN", "program": "dft", "energy_above_hull_meV_per_atom": 0, "magnetic_order": "none"}, "notes_on_the_results": {"notes": ["The conductivity isn't settled, since at 600 K the calculated widths of its phonons are on average 75.9% of their frequencies, counting none as over 100%, and we trust this perturbation theory only up to 8%. Without four-phonon scattering, whose calculated rates are unsure once they are so high, the mean width would be 12.4%. The fitted force constants give no imaginary phonon.", "The solution itself came to 0.68 W/(m K), as a mean over directions. That and the figures below may be far off, and count as no values. In our tests, crystals that were too anharmonic mostly came out at 0.4 to 0.9 times their measured conductivities, but CuI at 4 times. The force constants were fitted to the forces in 70 randomly displaced supercells, with Born charges found by perturbation theory with r²SCAN.", "By direction, the solution came to 0.87 W/(m K) along a, 0.87 along b and 0.39 along c, and its principal values are 0.20, 0.87 and 0.97. The lowest lies 21° from the normal to a and b.", "The heat capacity is 2.00 MJ/(m³ K). In displacements as large as classical thermal motion's, the cubic forces are 22% of the harmonic ones. The strongest bonds set that figure, which says little of a loosely held atom. Over all the modes, most of which carry little heat, the phonons' widths are on average 75.9% of their frequencies, and would be 12.4% without four-phonon scattering. Four-phonon collisions make 82% of the scattering of those that carry the heat.", "Half of the heat is carried by phonons below 31 cm⁻¹, and nine tenths below 189, in a spectrum that reaches 1486 and whose widest gap runs from 217 to 678. Half is carried by free paths of over 0.39 nm, in modes that hold 0.53% of the heat capacity. Half is carried by phonons that are faster than 1.7 km/s, and half by those that live longer than 0.24 ps. These medians follow whichever modes still carry the heat, so more scattering can raise them. Those figures are of the mean over directions. In the worst one, half of the heat is carried by modes that hold 0.45% of the heat capacity, and the carriers' velocities have a median component that way of 1.0 km/s, and their lifetimes a median of 0.17 ps. In the best, those are 0.21%, 1.5 km/s and 0.24 ps.", "By frequency, in steps of 25 cm⁻¹ from zero, the shares of the heat are 43, 25, 9, 7, 2, 1, 1, 5 and 2%, with 4% above 225. By branch, counted from the lowest at each wavevector, the first 6 carry 16, 29, 20, 2, 1 and 1%, and the other 66 together 30%.", "These are the 8 modes with the largest shares of the heat on this mesh of 245 wavevectors, each with its number of equivalent wavevectors, its frequency, speed and lifetime, and their joint share: branch 3 at q = (0, 0, 1/7), ×2, 16 cm⁻¹, 3.1 km/s, 1.1 ps, 6.5%; branch 2 at q = (0, 1/5, 0), ×2, 17 cm⁻¹, 2.5 km/s, 1.3 ps, 5.1%; branch 2 at q = (1/7, 0, −1/7), ×2, 24 cm⁻¹, 2.4 km/s, 1.1 ps, 4.1%; branch 2 at q = (0, 0, 1/7), ×2, 12 cm⁻¹, 1.9 km/s, 1.9 ps, 3.9%; branch 3 at q = (1/7, 0, 0), ×2, 33 cm⁻¹, 4.1 km/s, 0.24 ps, 3.3%; branch 2 at q = (0, 1/5, 1/7), ×4, 19 cm⁻¹, 2.1 km/s, 0.64 ps, 3.0%; branch 1 at q = (0, 0, 1/7), ×2, 11 cm⁻¹, 1.8 km/s, 1.3 ps, 2.3%; branch 1 at q = (0, 1/5, 1/7), ×4, 10 cm⁻¹, 1.4 km/s, 1.1 ps, 2.3%. The modes nearest Γ also stand for the longer waves that the mesh misses, so their shares, and those of the lowest frequencies, depend on the mesh. The four-phonon rates are sampled at random, so the lifetime and share of a mode that is scattered mostly that way can be far off.", "It would be 30% higher without four-phonon scattering, the same with one isotope of each element, and the same by relaxation times, which treat every collision as resisting the flow. Tunnelling between modes gives 97% of it, or 0.66 W/(m K), which is left out of the shares of the heat above. In grains of 100 nm, whose walls scatter every phonon, it is 0.68 W/(m K), or 100% as much. That includes 0.66 W/(m K) of tunnelling, which was calculated again with the walls' scattering added to the modes' widths. Of the heat in those grains, tunnelling aside, half is carried below 31 cm⁻¹ and nine tenths below 190, and the lowest three branches carry 65%. With tunnelling, the conductivity within such a grain is 0.87 W/(m K) along a, 0.87 along b and 0.39 along c. Tunnelling isn't calculated again for the mean values without four-phonon scattering and with one isotope of each element, but is held at 0.66 W/(m K).", "By the fitted force constants, the lowest optical mode at Γ is 49 cm⁻¹, with 75% of its kinetic energy on Rb (71% on Rb1) and 23% on O (11% on O3 and 10% on O1); and the lowest mode of the waves that double the cell, at q = (0, 1/2, 1/2), is 23 cm⁻¹, with 81% of its kinetic energy on Rb (57% on Rb2 and 25% on Rb1) and 15% on O. Under 40 cm⁻¹ the fit can be off by tens of cm⁻¹, and can hide a weak instability. A mode can be low because its atoms are heavy, so these shares needn't show which atom is held most loosely.", "At 600 K its phonons are strongly damped. Heat then also shifts their frequencies, which is left out, and can change the value by a third or more. The widths and the four-phonon share may be too high, and the conductivity too low, since the crystal has stiff bonds, with phonons up to 1486 cm⁻¹, and where such bonds swing, as in a molecular ion, this method can overstate four-phonon scattering.", "A separate calculation of its harmonic spectrum, by frozen waves, found no imaginary mode at its own wavevectors."]}, "run_times": {"this_property": ["Drawing of randomly displaced supercells: 2 s on 4 vCPUs (AMD EPYC).", "r²SCAN single point, 74 runs: from 8 s (72 atoms, 3 k-points) to 35 s (120 atoms, 6 k-points) on 16 vCPUs, summing to 23 min.", "r²SCAN DFPT permittivity and Born charges with their ground state (24 atoms, 24 k-points, further k-points of its own for the field's response): 24 s on 16 vCPUs (AMD EPYC).", "phono3py and FourPhonon, phonon Boltzmann transport with three-phonon scattering and randomly sampled four-phonon processes, after a fit of force constants to given forces (24 atoms, 245 three-phonon q-points): 6.4 min on 16 vCPUs (AMD EPYC).", "Together these used 7.9 vCPU-hours."]}}